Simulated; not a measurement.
{"formula": "Sr2CeOsO6", "space_group": "P2_1/c", "property": "relaxed structure and formation energy", "method": {"name": "r²SCAN", "program": "dft", "known_error": "On oxides and halides in our tests, it missed measured formation enthalpies by 0.07 eV per atom and volumes by 1% on average. Its competing phases and elements may have used any of our builds. Put on one zero, their energies agreed within 0.13 meV per atom in nine of ten, but about one magnetic run in fifty ended in another state."}, "notes": ["A learned potential took the relaxation's first steps, and DFT finished it. No distortion of lower symmetry was looked for, except any that an order of spins or orbitals brings, so the crystal may be unstable against one.", "The values with spin–orbit coupling rest on a further run, with no atom moved and the spins started along c. All the others leave it out.", "The hull is built from a list of measured and predicted phases of these elements, in the same method. Most of those were relaxed by a learned potential and then loosely by DFT, which in a few left the potential's cell as it was.", "In our tests the cohesive energies of 22 transition metals missed by 0.4 eV per atom on average, and a compound carries its elements' errors in proportion.", "A label such as O1 counts that element's sites, in the structure's order.", "The formation energy is relative to fcc Sr (ferromagnetic in r²SCAN, unlike the real metal; the moments lower that metal by about 8 meV per Sr atom), fcc Ce, hcp Os and O₂ molecules.", "Our list of phases has no other structure of this formula, so none was compared.", "Its gap is called direct or indirect in the zone of the magnetic cell, which is twice as large as the crystal's primitive cell and folds its bands.", "Its band edges weren't searched for again with spin–orbit coupling, so its gap with that may be too wide. Its two gaps alone don't show whether spin–orbit coupling has inverted the bands.", "The magnetic orders were compared without spin–orbit coupling, which is strong on Os, and can change which is lowest.", "r²SCAN can choose the wrong magnetic order, or give one to a crystal that really has none."], "caution": "Some of these results are doubtful; see the notes after them.", "values": {"formation_energy_eV_per_atom": -2.696, "energy_above_hull_meV_per_atom": 52, "cohesive_energy_eV_per_atom": 5.97, "band_gap_eV": 0.14, "gap_is_direct": false, "least_direct_gap_eV": 0.29, "density_g_per_cm3": 7.04, "volume_Å3_per_atom": 14.2, "magnetic_order": "antiferromagnetic", "kind_of_order_is_decided_in_this_method": false, "net_moment_μB_per_formula_unit": 0.0, "formation_energy_with_spin_orbit_eV_per_atom": -2.705, "band_gap_with_spin_orbit_eV": 0.05, "dimensions_of_bonding": 3, "is_polar": false, "nearest_neighbours_Å": {"Os–O": 1.97, "Ce–O": 2.23, "Sr–O": 2.55}, "neighbours": {"Sr": "10 O (8 at 2.55 to 2.94 and 2 at 3.31 to 3.33 Å) [2 more O at 3.52 to 3.60 Å]", "Ce": "6 O (4 at 2.23 and 2 at 2.27 Å) [CeO₆ octahedron]", "Os": "6 O (2 at 1.97, 2 at 2.01 and 2 at 2.02 Å) [OsO₆ octahedron]", "O1": "1 Os at 2.01 Å, 1 Ce at 2.23 Å and 4 Sr (2 at 2.55 to 2.65 and 2 at 3.31 to 3.33 Å)", "O2": "1 Os at 1.97 Å, 1 Ce at 2.27 Å and 3 Sr (1 at 2.57, 1 at 2.80 and 1 at 2.94 Å)", "O3": "1 Os at 2.02 Å, 1 Ce at 2.23 Å and 3 Sr (1 at 2.56, 1 at 2.82 and 1 at 2.84 Å)"}, "shortest_distances_of_other_pairs_Å": {"Sr–Os": 3.38, "Sr–Ce": 3.42}, "lowest_mixture_of_other_formulas": [{"formula": "Sr3OsO6", "space_group": "P-1", "share_of_atoms": 0.667, "formation_energy_eV_per_atom": -2.449, "structure_is_by_analogy": true}, {"formula": "CeO2", "space_group": "Fm-3m", "share_of_atoms": 0.3, "formation_energy_eV_per_atom": -3.718, "structure_is_from": "the Materials Project"}, {"formula": "Os", "share_of_atoms": 0.033}], "energy_above_that_mixture_meV_per_atom": 52}, "structure": {"cell": {"a": 5.833, "b": 5.872, "c": 10.066, "beta": 124.56}, "sites": [["Sr", "4e", 0.2618, 0.0413, 0.7533], ["Ce", "2a", 0, 0, 0], ["Os", "2d", 0.5, 0, 0.5], ["O", "4e", 0.1877, 0.0164, 0.2642], ["O", "4e", 0.2668, 0.6921, 0.0391], ["O", "4e", 0.3454, 0.221, 0.0401]], "relaxed_in": "r²SCAN", "before_relaxation": {"source": "a guess, made by putting other elements into another crystal's structure, and relaxing or resizing it with learned potentials", "space_group": "P2_1/c", "cell": {"a": 5.844, "b": 5.889, "c": 10.103, "beta": 124.99}, "sites": [["Sr", "4e", 0.2606, 0.0397, 0.7516], ["Ce", "2a", 0, 0, 0], ["Os", "2d", 0.5, 0, 0.5], ["O", "4e", 0.1866, 0.0186, 0.2648], ["O", "4e", 0.2666, 0.6989, 0.0405], ["O", "4e", 0.3471, 0.226, 0.0424]]}}, "notes_on_the_results": {"notes": ["The lowest orders lie so close that the rougher and the final runs rank them differently, so the kind of order isn't decided.", "Through its 10 O, Sr shares faces with 2 Sr, 2 Ce and 2 Os, edges with 4 Sr, 2 Ce and 2 Os, and corners with 8 Sr. Through its 6 O, Ce shares faces with 4 Sr, edges with 4 Sr, and corners with 6 Os. Through its 6 O, Os shares faces with 4 Sr, edges with 4 Sr, and corners with 6 Ce.", "The relaxed crystal is itself among the listed phases, one built by analogy with a form of Sr₂YOsO₆.", "Without a U, the gap in r²SCAN of a compound with moments on an open d shell can be several times too narrow."]}, "run_times": {"relaxation_and_ground_state": ["The learned potential PET-MAD, first guess at the structure, which DFT may not use (20 atoms): 14 s on 4 vCPUs (AMD EPYC).", "r²SCAN single point, 2 runs (20 atoms): 24 s (72 k-points, light settings) and 42 s (36 k-points, spin-polarised) on 4 vCPUs (Intel Xeon).", "r²SCAN single point, 17 runs (spin-polarised): from 12 s (20 atoms, 72 k-points, light settings) to 3.2 min (40 atoms, 150 k-points) on 16 vCPUs, summing to 14 min.", "r²SCAN relaxation, 4 runs (spin-polarised): from 55 s (20 atoms, 150 k-points, 2 steps) to 3.8 min (40 atoms, 80 k-points, 9 steps) on 16 vCPUs (Intel Xeon), summing to 7.2 min.", "r²SCAN single point with band energies, 3 runs (40 atoms, spin-polarised): from 65 s (150 k-points, bands at 51 k-points) to 4.4 min (150 k-points, bands at 146 k-points) on 16 vCPUs, summing to 6.9 min.", "r²SCAN+SOC single point with band energies (40 atoms, 3×3×3 k-mesh, bands at 14 k-points): 2.5 min on 16 vCPUs (Intel Xeon).", "Together these used 8.2 vCPU-hours."]}}